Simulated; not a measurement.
{"material": "amorphous SiO₂/largely crystalline HfO₂ with an oxide layer of 75% Sc and 25% Ge", "family": "dipole layers between amorphous silica and largely crystalline hafnia", "design": {"dopant": "Ge", "codopant": "Sc", "share": 75}, "added_cations_1e14_per_cm2": {"Ge": 1.81, "Sc": 5.44}, "method": "Learned potentials made this structure. NEP89 quenched the two films, and PET-MAD relaxed them, and then, with every mass set to 25 u, melted the middle of the stack at 5000 K, held it at 3200 K for 4.5 ps, cooled it to 1400 K in 9 ps and then to 100 K, and relaxed it. r²SCAN at 500 eV (PAW, Γ point, dipole correction) then relaxed it for up to 12 steps, towards 0.12 eV/Å. Atoms tagged 0 stayed where the potentials put them, and those tagged 2 moved as one body. The undoped stacks' and crystalline oxides' values were calculated beforehand in the DFT code, with the same PAW files. A threshold shift is the vacuum step of a blank, which is the same stack with a layer of HfO₂, less this stack's.", "check_against_measurements": "This method missed its check: for six elements, differences between mean shifts were 0.32 V off, where 0.25 was allowed and predicting no change gives 0.44. That supports a large change's direction, and not its size. The other quantities are unchecked. No measured shift was compared for Ge. Measured with Sc alone, in other stacks: −0.05 V for a whole film of its oxide, with fixed charge taken out (Adachi et al., ECS Transactions 11(4), 157, 2007).", "limits": "There is no silicon channel, gate metal or fixed charge, and the layer was put at the interface by hand. The potentials have no explicit long-range electrostatics. PET-MAD's energies favour large dipoles more than r²SCAN's do, so it probably exaggerates differences between layers. The slab's free faces can set its gap. The melt's height is fixed by an assumed volume for each oxide, which the added thickness mostly repeats.", "note": "This is one small glass. Its step scatters from glass to glass by 0.6 to 1.2 V, depending on the layer, so only the mean of many is a prediction. A state's shares are as the DFT code divides it among the atoms, and another division would give other shares.", "zero_of_the_shifts": "The blank only adds HfO₂ to HfO₂, which should shift nothing, yet its vacuum step lies 0.26 ± 0.05 V from that of the stack with no layer, for an unknown cause. So the zero of these shifts is unsure by about that much, and those from the blank were mostly more negative than the measured ones. This layer's mean shift is negative from the blank and positive from the stack with no layer, so the calculation doesn't show which way it moves a threshold.", "threshold_shift_of_all_cells_V": {"mean": -0.05, "standard_error": 0.074, "cells": 128, "mean_from_the_stack_with_no_layer": 0.215}, "r2SCAN": {"vacuum_step_hafnia_less_silica_eV": -2.338, "slab_gap_eV": 3.607, "highest_filled_state_shares": {"O": 0.96, "Si": 0.03, "Hf": 0.0, "Sc": 0.02, "Ge": 0.0}, "lowest_empty_state_shares": {"O": 0.39, "Si": 0.0, "Hf": 0.61, "Sc": 0.0, "Ge": 0.0}, "threshold_shift_V": 0.813, "largest_force_left_eV_per_angstrom": 0.092, "dopants": {"Ge": {"effective_coordination_number": 4.51, "oxygen_bond_angstrom": 1.819, "share_of_its_oxygens_on_Si": 0.38, "share_of_its_oxygens_on_Hf": 0.38}, "Sc": {"effective_coordination_number": 4.72, "oxygen_bond_angstrom": 2.047, "share_of_its_oxygens_on_Si": 0.36, "share_of_its_oxygens_on_Hf": 0.52}}, "Si_O_Si_bridges": 43, "oxygens_on_one_Si": 10, "O_O_bonds": 0}, "structure_from_the_learned_potentials": {"cell_angstrom": [10.5, 10.5, 29.0], "elements": "O Si Si O O O Si O O O O Si O Si Si O Si Si O O O Si Si O O O O O O O O O Si O O O Si Si O O O Si O O O O Si O Si O Si O O O O Si O O Si Si O O Si Si O O Si O Si O O O Hf O O Hf O O Hf O O O Hf Hf Hf O O Hf O O Hf O O Hf O O O Hf O O O O O O Hf Hf O O O O O O O O O O O Hf Hf O O O O O O Hf Hf O O Hf O O Hf Hf Hf O O O O Hf O Hf Hf Hf O Sc Sc Sc O Ge Sc Sc O O O O O O O Sc O O Ge O O", "tags": "110111100111101011111011101101111001010000000011000001100111110010010000122122112221122122111222111111122111211212221221112122122211222221111221111111111111111111111", "positions_angstrom": [[1.252, 2.568, 9.97], [1.869, 8.034, 9.36], [0.545, 3.571, 8.898], [0.102, 2.348, 12.708], [0.004, 4.699, 9.994], [8.668, 4.612, 11.849], [5.919, 1.43, 12.066], [4.433, 6.752, 5.311], [5.133, 9.379, 5.807], [9.092, 9.204, 10.882], [4.849, 5.487, 9.518], [9.495, 5.6, 10.887], [5.564, 10.03, 14.674], [8.955, 9.348, 6.948], [4.187, 8.618, 11.059], [5.259, 4.156, 5.367], [10.269, 8.239, 11.443], [6.862, 9.468, 13.655], [5.596, 8.498, 18.049], [5.28, 1.239, 10.552], [6.101, 4.927, 12.43], [8.358, 6.497, 8.201], [2.088, 9.973, 12.595], [7.12, 2.509, 12.065], [4.752, 1.858, 13.073], [4.256, 7.725, 7.748], [8.695, 6.482, 9.769], [0.842, 8.96, 12.446], [6.817, 6.023, 8.125], [6.67, 0.028, 12.454], [8.204, 9.629, 14.507], [4.278, 7.142, 11.584], [5.864, 0.111, 9.544], [9.848, 2.943, 7.924], [9.446, 10.3, 8.162], [3.696, 9.515, 12.412], [4.066, 5.213, 5.745], [0.6, 1.758, 11.267], [5.896, 3.523, 7.777], [5.955, 1.586, 5.852], [10.474, 4.151, 5.634], [6.244, 3.152, 6.231], [1.408, 8.662, 7.985], [2.59, 8.597, 5.744], [10.284, 9.016, 6.022], [8.441, 7.936, 7.521], [7.159, 4.065, 11.638], [9.849, 1.068, 10.513], [6.064, 0.06, 6.465], [7.864, 3.404, 6.045], [1.165, 8.214, 6.452], [2.559, 4.74, 5.297], [1.379, 4.453, 7.801], [7.455, 0.275, 9.607], [1.823, 0.773, 11.722], [1.242, 4.994, 6.249], [0.971, 6.608, 6.28], [2.477, 6.554, 9.26], [0.404, 2.504, 14.357], [9.0, 10.422, 9.766], [5.43, 9.177, 10.197], [6.988, 4.078, 10.011], [9.262, 3.897, 6.709], [3.867, 6.323, 8.538], [2.875, 8.998, 10.152], [5.434, 0.229, 7.965], [4.122, 8.143, 6.15], [0.502, 7.856, 10.092], [6.134, 4.733, 8.839], [9.126, 5.378, 7.351], [7.634, 10.082, 6.308], [3.843, 5.244, 7.344], [3.716, 2.313, 18.347], [5.534, 7.697, 21.886], [5.532, 10.42, 21.692], [0.365, 2.321, 18.475], [9.033, 7.696, 21.884], [7.285, 5.21, 23.647], [0.352, 7.726, 18.077], [7.328, 6.255, 19.83], [9.036, 10.42, 21.693], [0.282, 2.77, 23.697], [9.033, 3.918, 23.274], [9.158, 4.966, 19.565], [7.475, 2.353, 17.984], [3.782, 5.211, 23.647], [9.031, 2.446, 21.884], [3.77, 7.54, 18.443], [3.782, 8.019, 23.699], [7.283, 2.769, 23.703], [8.921, 10.109, 19.552], [0.34, 1.057, 20.052], [1.976, 2.805, 14.48], [9.034, 9.167, 23.276], [0.284, 8.019, 23.699], [0.284, 10.461, 23.65], [7.418, 3.751, 19.6], [2.023, 4.977, 19.555], [9.407, 6.162, 17.87], [2.356, 10.094, 14.227], [5.229, 5.962, 18.016], [7.327, 8.916, 19.892], [0.22, 9.054, 19.594], [0.282, 5.211, 23.647], [2.034, 3.917, 23.274], [7.283, 7.365, 18.087], [3.737, 6.336, 20.061], [7.028, 0.728, 16.62], [7.283, 10.46, 23.65], [3.571, 1.139, 20.043], [5.51, 3.313, 18.055], [9.035, 5.17, 21.69], [3.777, 3.806, 19.8], [2.034, 10.419, 21.692], [5.534, 5.171, 21.691], [5.534, 2.446, 21.887], [4.308, 1.978, 16.12], [5.534, 3.917, 23.274], [7.283, 6.582, 22.174], [2.016, 3.476, 18.026], [7.254, 1.001, 19.826], [0.294, 6.335, 20.027], [2.034, 2.445, 21.884], [9.232, 0.98, 17.976], [3.783, 2.77, 23.7], [3.783, 1.33, 22.175], [5.584, 4.753, 19.615], [7.284, 8.018, 23.701], [2.032, 5.17, 21.691], [2.034, 9.166, 23.275], [0.316, 3.77, 19.9], [2.192, 8.824, 18.011], [0.282, 6.581, 22.173], [5.534, 9.167, 23.276], [0.282, 1.331, 22.174], [2.033, 7.697, 21.883], [3.783, 10.461, 23.651], [1.926, 0.947, 17.937], [5.02, 0.639, 18.122], [2.071, 10.16, 19.608], [0.246, 8.998, 16.396], [7.282, 1.331, 22.176], [3.783, 6.582, 22.173], [5.638, 9.964, 19.64], [8.715, 8.794, 17.814], [8.898, 4.719, 16.199], [5.164, 6.441, 13.224], [9.05, 10.244, 16.108], [3.818, 9.005, 19.895], [5.27, 0.474, 16.327], [3.892, 3.002, 14.377], [5.801, 4.815, 16.36], [7.306, 6.196, 16.397], [6.432, 7.982, 13.318], [9.911, 6.762, 11.994], [9.288, 3.535, 17.901], [2.019, 6.354, 18.036], [7.342, 3.507, 16.287], [3.9, 7.476, 14.591], [1.689, 10.313, 16.198], [4.69, 4.79, 14.794], [0.13, 1.103, 15.33], [3.951, 9.155, 14.535], [3.794, 9.816, 16.236], [10.005, 3.7, 14.986]]}, "structure_after_r2SCAN": {"cell_angstrom": [10.5, 10.5, 29.0], "elements": "O Si Si O O O Si O O O O Si O Si Si O Si Si O O O Si Si O O O O O O O O O Si O O O Si Si O O O Si O O O O Si O Si O Si O O O O Si O O Si Si O O Si Si O O Si O Si O O O Hf O O Hf O O Hf O O O Hf Hf Hf O O Hf O O Hf O O Hf O O O Hf O O O O O O Hf Hf O O O O O O O O O O O Hf Hf O O O O O O Hf Hf O O Hf O O Hf Hf Hf O O O O Hf O Hf Hf Hf O Sc Sc Sc O Ge Sc Sc O O O O O O O Sc O O Ge O O", "tags": "110111100111101011111011101101111001010000000011000001100111110010010000122122112221122122111222111111122111211212221221112122122211222221111221111111111111111111111", "positions_angstrom": [[1.269, 2.56, 9.928], [1.838, 8.027, 9.358], [0.545, 3.571, 8.898], [0.042, 2.551, 12.575], [0.009, 4.691, 10.008], [8.657, 4.613, 11.829], [5.786, 1.566, 11.989], [4.433, 6.752, 5.311], [5.133, 9.379, 5.807], [9.092, 9.233, 10.839], [4.85, 5.49, 9.521], [9.492, 5.601, 10.882], [5.514, 10.242, 14.584], [8.955, 9.348, 6.948], [4.112, 8.708, 11.04], [5.259, 4.156, 5.367], [10.229, 8.228, 11.401], [6.781, 9.658, 13.553], [5.513, 8.99, 17.796], [5.246, 1.381, 10.446], [6.128, 5.152, 12.366], [8.358, 6.497, 8.201], [2.0, 10.006, 12.526], [6.969, 2.649, 12.152], [4.561, 1.948, 12.945], [4.256, 7.725, 7.748], [8.684, 6.475, 9.773], [0.808, 8.938, 12.4], [6.817, 6.023, 8.125], [6.549, 0.169, 12.332], [8.138, 9.869, 14.358], [4.172, 7.229, 11.552], [5.838, 0.179, 9.531], [9.848, 2.943, 7.924], [9.446, 10.3, 8.162], [3.632, 9.606, 12.394], [4.066, 5.213, 5.745], [0.532, 1.827, 11.205], [5.896, 3.523, 7.777], [5.955, 1.586, 5.852], [10.474, 4.151, 5.634], [6.244, 3.152, 6.231], [1.408, 8.662, 7.985], [2.59, 8.597, 5.744], [10.284, 9.016, 6.022], [8.441, 7.936, 7.521], [7.122, 4.166, 11.632], [9.767, 1.144, 10.484], [6.064, 0.06, 6.465], [7.864, 3.404, 6.045], [1.165, 8.214, 6.452], [2.559, 4.74, 5.297], [1.379, 4.453, 7.801], [7.428, 0.299, 9.602], [1.696, 0.805, 11.689], [1.242, 4.994, 6.249], [0.971, 6.608, 6.28], [2.489, 6.567, 9.277], [0.306, 2.828, 14.192], [8.972, 10.459, 9.74], [5.354, 9.275, 10.207], [6.982, 4.076, 10.011], [9.262, 3.897, 6.709], [3.867, 6.323, 8.538], [2.771, 9.053, 10.171], [5.434, 0.229, 7.965], [4.122, 8.143, 6.15], [0.469, 7.783, 10.072], [6.134, 4.733, 8.839], [9.126, 5.378, 7.351], [7.634, 10.082, 6.308], [3.843, 5.244, 7.344], [3.601, 2.794, 18.079], [5.398, 8.227, 21.602], [5.396, 10.95, 21.409], [0.247, 2.827, 18.189], [8.897, 8.226, 21.601], [7.149, 5.74, 23.364], [0.218, 8.196, 17.849], [7.197, 6.759, 19.545], [8.9, 10.95, 21.41], [0.147, 3.3, 23.414], [8.897, 4.448, 22.991], [9.028, 5.462, 19.281], [7.367, 2.831, 17.715], [3.646, 5.741, 23.364], [8.895, 2.976, 21.601], [3.658, 8.06, 18.134], [3.646, 8.549, 23.416], [7.147, 3.299, 23.419], [8.792, 10.607, 19.295], [0.22, 1.586, 19.779], [1.881, 3.093, 14.342], [8.899, 9.697, 22.992], [0.148, 8.549, 23.415], [0.148, 10.991, 23.366], [7.296, 4.256, 19.322], [1.914, 5.478, 19.267], [9.26, 6.651, 17.585], [2.233, 10.19, 14.142], [5.107, 6.457, 17.744], [7.222, 9.417, 19.691], [0.088, 9.57, 19.338], [0.146, 5.741, 23.364], [1.898, 4.447, 22.99], [7.165, 7.814, 17.771], [3.612, 6.858, 19.77], [6.937, 1.191, 16.357], [7.147, 10.99, 23.366], [3.43, 1.658, 19.776], [5.393, 3.807, 17.792], [8.899, 5.7, 21.406], [3.657, 4.313, 19.524], [1.898, 10.95, 21.409], [5.398, 5.701, 21.408], [5.398, 2.976, 21.603], [4.218, 2.367, 15.881], [5.398, 4.447, 22.991], [7.147, 7.112, 21.89], [1.908, 3.974, 17.759], [7.131, 1.506, 19.568], [0.154, 6.857, 19.743], [1.898, 2.975, 21.601], [9.113, 1.477, 17.726], [3.647, 3.3, 23.417], [3.647, 1.86, 21.892], [5.459, 5.258, 19.341], [7.148, 8.549, 23.418], [1.896, 5.701, 21.408], [1.898, 9.697, 22.992], [0.195, 4.287, 19.611], [2.034, 9.316, 17.764], [0.146, 7.111, 21.89], [5.398, 9.697, 22.992], [0.146, 1.861, 21.891], [1.897, 8.227, 21.599], [3.647, 10.991, 23.367], [1.814, 1.439, 17.68], [4.95, 1.139, 17.903], [1.94, 10.664, 19.344], [0.102, 9.418, 16.178], [7.146, 1.861, 21.892], [3.647, 7.112, 21.89], [5.54, 10.436, 19.396], [8.561, 9.289, 17.582], [8.779, 5.179, 15.899], [5.11, 6.623, 13.168], [8.932, 10.679, 15.9], [3.694, 9.513, 19.599], [5.188, 0.871, 16.119], [3.779, 3.285, 14.12], [5.658, 5.234, 16.131], [7.162, 6.633, 16.113], [6.368, 8.168, 13.238], [9.86, 6.774, 12.003], [9.159, 4.032, 17.633], [1.896, 6.85, 17.763], [7.231, 3.965, 16.021], [3.932, 7.716, 14.677], [1.572, 10.709, 16.013], [4.544, 5.073, 14.577], [0.008, 1.472, 15.167], [3.894, 9.388, 14.492], [3.71, 10.221, 16.11], [9.929, 4.058, 14.783]]}, "run_times": ["melt and quench of 2 cells with the learned potential PET-MAD, 64 runs (165 atoms): 1,991 to 5,880 s each on 4 vCPUs (AMD EPYC, Intel Xeon).", "r²SCAN relaxation, 128 runs (165 atoms): 129 to 1,307 s each on 16 vCPUs (AMD EPYC, Intel Xeon).", "HSE06 single point, 4 runs (165 atoms): 437 to 1,139 s each on 16 vCPUs (AMD EPYC, Intel Xeon)."]}